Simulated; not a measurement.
{"material": "amorphous SiO₂/largely crystalline HfO₂ with an oxide layer of 75% Ac and 25% Gd", "family": "dipole layers between amorphous silica and largely crystalline hafnia", "design": {"dopant": "Gd", "codopant": "Ac", "share": 75}, "added_cations_1e14_per_cm2": {"Ac": 5.44, "Gd": 1.81}, "method": "Learned potentials made this structure. NEP89 quenched the two films, and PET-MAD relaxed them, and then, with every mass set to 25 u, melted the middle of the stack at 5000 K, held it at 3200 K for 4.5 ps, cooled it to 1400 K in 9 ps and then to 100 K, and relaxed it. r²SCAN in VASP at 420 eV (PAW, Γ point, dipole correction) then relaxed it for up to 12 steps, towards 0.12 eV/Å. Atoms tagged 0 stayed where the potentials put them, and those tagged 2 moved as one body. A threshold shift is the vacuum step of a blank, which is the same stack with a layer of HfO₂, less this stack's. The learned potential is poor for open 4f shells, so it melted Y in place of Gd, and only the DFT relaxation tells the two apart. There Gd is trivalent, with its 4f electrons held in the core, so their levels are left out of the gap. Our DFT code has no PAW file of Eu, Gd or Yb with 4f in the core, so VASP calculated these cells. The undoped ones are our DFT code's.", "check_against_measurements": "This method missed its check: for six elements, differences between mean shifts were 0.32 V off, where 0.25 was allowed and predicting no change gives 0.44. That supports a large change's direction, and not its size. The other quantities are unchecked. No measured shift was compared for Ac. Measured with Gd alone, in other stacks: about −0.35 V from a cap of unknown dose, though +0.11 V without the gate's silicon overlayer (Caraveo-Frescas et al., Applied Physics Letters, 2012).", "limits": "There is no silicon channel, gate metal or fixed charge, and the layer was put at the interface by hand. The potentials have no explicit long-range electrostatics. PET-MAD's energies favour large dipoles more than r²SCAN's do, so it probably exaggerates differences between layers. The slab's free faces can set its gap. The melt's height is fixed by an assumed volume for each oxide, which the added thickness mostly repeats.", "note": "This is one small glass. Its step scatters from glass to glass by 0.6 to 1.2 V, depending on the layer, so only the mean of many is a prediction. A state's shares are of its weight inside VASP's PAW spheres, and another division would give other shares.", "zero_of_the_shifts": "The blank only adds HfO₂ to HfO₂, which should shift nothing, yet its vacuum step lies 0.26 ± 0.05 V from that of the stack with no layer, for an unknown cause. So the zero of these shifts is unsure by about that much, and those from the blank were mostly more negative than the measured ones.", "threshold_shift_of_all_cells_V": {"mean": -0.62, "standard_error": 0.065, "cells": 128, "mean_from_the_stack_with_no_layer": -0.355}, "r2SCAN": {"vacuum_step_hafnia_less_silica_eV": -0.507, "slab_gap_eV": 4.548, "highest_filled_state_shares": {"Si": 0.0, "O": 0.94, "Hf": 0.05, "Gd": 0.0, "Ac": 0.01}, "lowest_empty_state_shares": {"Si": 0.0, "O": 0.15, "Hf": 0.84, "Gd": 0.0, "Ac": 0.01}, "threshold_shift_V": -1.019, "largest_force_left_eV_per_angstrom": 0.282, "dopants": {"Ac": {"effective_coordination_number": 5.48, "oxygen_bond_angstrom": 2.526, "share_of_its_oxygens_on_Si": 0.5, "share_of_its_oxygens_on_Hf": 0.62}, "Gd": {"effective_coordination_number": 5.37, "oxygen_bond_angstrom": 2.296, "share_of_its_oxygens_on_Si": 0.4, "share_of_its_oxygens_on_Hf": 0.5}}, "Si_O_Si_bridges": 41, "oxygens_on_one_Si": 14, "O_O_bonds": 0}, "structure_from_the_learned_potentials": {"cell_angstrom": [10.5, 10.5, 30.0], "elements": "Si Si O O Si O Si O Si Si O O O O O O Si O O Si O O Si O O O O O Si O O O O Si O O Si Si O O Si O Si Si O O Si Si O O O O O O Si O O O O O O O Si O O Si O Si Si O O Si O O O Hf Hf O Hf Hf O Hf Hf O O O O O O Hf O O O O O O O O O Hf Hf O O O Hf Hf O O O Hf O O O O Hf O Hf O O Hf Hf O Hf Hf Hf Hf O O O O O Hf O Hf O O O O O Hf O O O Hf O O O O O O Gd Ac O Ac O O O Ac Gd Ac O Ac O Ac", "tags": "10101111000111100010000110110000000110011110001110101001110001100001000111221222111212212211122122212112111212222121112212112121112222112121112211111111111111111111", "positions_angstrom": [[0.591, 2.969, 14.774], [3.743, 7.962, 6.301], [8.93, 5.494, 20.096], [6.683, 7.696, 8.196], [2.393, 9.455, 13.749], [1.319, 7.83, 9.643], [10.388, 8.148, 12.622], [2.709, 5.607, 9.364], [7.82, 4.75, 7.354], [2.595, 2.684, 7.63], [5.491, 1.182, 6.467], [6.96, 9.986, 13.07], [6.476, 4.536, 12.41], [9.232, 8.297, 13.727], [6.259, 10.195, 10.645], [7.615, 5.301, 8.872], [2.109, 6.927, 8.61], [10.08, 1.79, 8.467], [6.025, 6.5, 10.699], [6.416, 6.373, 9.08], [4.412, 10.348, 8.429], [3.906, 3.559, 7.95], [4.159, 0.345, 6.893], [6.532, 1.926, 12.057], [0.676, 6.756, 12.839], [9.396, 4.462, 7.191], [4.441, 2.694, 14.053], [4.154, 1.276, 10.614], [6.806, 7.455, 6.584], [1.114, 6.364, 7.478], [6.284, 1.548, 8.964], [2.072, 2.208, 9.067], [2.573, 7.153, 5.449], [4.028, 4.717, 9.07], [5.128, 5.672, 8.418], [0.058, 1.832, 13.634], [10.464, 8.719, 9.594], [6.64, 1.864, 7.398], [7.368, 5.939, 6.329], [5.025, 2.509, 16.609], [9.748, 1.94, 12.216], [3.553, 10.076, 12.768], [7.18, 3.171, 12.883], [9.496, 8.738, 6.656], [3.752, 9.564, 6.001], [1.523, 3.654, 6.957], [7.16, 0.439, 11.816], [0.699, 1.388, 9.534], [4.558, 4.239, 10.554], [0.493, 5.216, 5.261], [8.758, 3.216, 12.452], [6.892, 3.44, 7.121], [1.619, 3.841, 13.899], [9.544, 8.254, 8.217], [1.056, 6.641, 5.886], [9.798, 8.413, 11.052], [0.578, 10.264, 9.584], [0.423, 2.01, 11.051], [3.296, 7.754, 7.865], [2.926, 1.389, 6.74], [8.011, 1.134, 7.001], [8.791, 0.704, 11.738], [5.568, 2.235, 15.091], [10.473, 7.84, 5.704], [5.292, 7.533, 5.968], [9.605, 1.288, 6.973], [10.063, 10.273, 6.591], [5.201, 0.58, 9.673], [0.107, 3.94, 6.253], [7.954, 8.522, 6.114], [10.096, 2.412, 5.864], [5.288, 5.267, 11.602], [3.073, 0.669, 17.766], [0.317, 9.349, 20.938], [1.891, 4.053, 22.922], [8.61, 0.552, 24.304], [4.936, 0.193, 17.084], [4.609, 7.558, 22.728], [3.364, 0.554, 24.313], [6.025, 2.304, 23.203], [9.856, 3.674, 15.604], [1.347, 0.164, 16.715], [7.08, 2.175, 19.509], [9.861, 4.056, 22.718], [5.716, 2.343, 21.077], [9.86, 0.555, 22.722], [4.66, 2.307, 24.68], [5.668, 9.227, 21.032], [4.61, 0.558, 22.726], [0.777, 5.804, 23.204], [3.585, 5.776, 19.902], [0.804, 2.246, 21.075], [5.66, 0.629, 18.941], [9.859, 7.555, 22.719], [1.89, 7.556, 22.924], [8.126, 0.293, 19.945], [9.908, 2.307, 24.678], [7.468, 9.305, 24.728], [7.467, 5.8, 24.733], [5.756, 7.395, 16.793], [6.025, 9.304, 23.206], [4.234, 8.829, 16.936], [6.261, 4.12, 19.248], [2.217, 2.304, 24.739], [7.156, 5.987, 19.407], [10.028, 0.712, 20.494], [8.843, 2.633, 20.368], [2.218, 9.305, 24.738], [1.08, 8.772, 16.796], [3.362, 7.554, 24.315], [7.139, 0.554, 22.912], [4.61, 4.062, 22.728], [1.89, 0.554, 22.925], [3.115, 8.692, 19.768], [0.777, 2.304, 23.207], [6.763, 9.357, 17.358], [9.778, 2.342, 17.322], [1.7, 5.808, 16.19], [9.909, 9.3, 24.678], [8.614, 7.551, 24.305], [10.333, 4.043, 20.467], [7.466, 2.302, 24.727], [6.882, 9.321, 19.418], [4.387, 7.488, 20.624], [0.776, 9.303, 23.207], [10.155, 7.4, 20.453], [7.14, 4.054, 22.913], [3.434, 2.995, 19.602], [7.89, 2.288, 17.684], [8.27, 7.915, 19.829], [7.136, 7.552, 22.92], [3.362, 4.054, 24.314], [9.908, 5.802, 24.675], [8.613, 4.052, 24.303], [0.73, 5.767, 21.134], [4.313, 6.053, 16.964], [4.659, 5.805, 24.69], [0.263, 0.988, 18.612], [2.216, 5.805, 24.734], [4.673, 4.163, 20.601], [6.322, 7.866, 14.961], [0.136, 3.944, 18.422], [4.661, 9.307, 24.684], [6.022, 5.802, 23.211], [1.385, 2.368, 16.1], [2.235, 0.076, 14.903], [5.731, 7.521, 19.04], [6.986, 2.864, 14.479], [9.892, 0.675, 16.166], [4.246, 5.953, 12.608], [2.266, 5.981, 13.953], [9.976, 5.958, 16.859], [5.814, 0.606, 15.277], [3.525, 0.648, 20.364], [3.044, 8.036, 14.19], [0.5, 7.015, 18.733], [7.462, 6.305, 17.436], [3.124, 3.857, 17.346], [2.558, 7.517, 17.748], [5.25, 8.305, 12.917], [1.006, 9.357, 12.893], [3.02, 1.91, 12.447], [5.908, 5.897, 21.114], [8.138, 9.781, 15.164]]}, "structure_after_r2SCAN": {"cell_angstrom": [10.5, 10.5, 30.0], "elements": "Si Si O O Si O Si O Si Si O O O O O O Si O O Si O O Si O O O O O Si O O O O Si O O Si Si O O Si O Si Si O O Si Si O O O O O O Si O O O O O O O Si O O Si O Si Si O O Si O O O Hf Hf O Hf Hf O Hf Hf O O O O O O Hf O O O O O O O O O Hf Hf O O O Hf Hf O O O Hf O O O O Hf O Hf O O Hf Hf O Hf Hf Hf Hf O O O O O Hf O Hf O O O O O Hf O O O Hf O O O O O O Gd Ac O Ac O O O Ac Gd Ac O Ac O Ac", "tags": "10101111000111100010000110110000000110011110001110101001110001100001000111221222111212212211122122212112111212222121112212112121112222112121112211111111111111111111", "positions_angstrom": [[0.423, 2.945, 14.491], [3.743, 7.962, 6.301], [8.651, 5.394, 19.715], [6.683, 7.696, 8.196], [2.21, 9.386, 13.527], [1.326, 7.84, 9.634], [10.311, 7.865, 12.604], [2.709, 5.609, 9.354], [7.82, 4.75, 7.354], [2.595, 2.684, 7.63], [5.491, 1.182, 6.467], [7.158, 9.821, 12.827], [6.516, 4.486, 12.312], [9.203, 7.736, 13.791], [6.198, 10.145, 10.548], [7.615, 5.301, 8.872], [2.109, 6.927, 8.61], [10.08, 1.79, 8.467], [6.055, 6.511, 10.677], [6.416, 6.373, 9.08], [4.412, 10.348, 8.429], [3.906, 3.559, 7.95], [4.159, 0.345, 6.893], [6.517, 1.816, 12.001], [0.754, 6.577, 12.661], [9.396, 4.462, 7.191], [4.306, 2.909, 13.975], [4.148, 1.361, 10.574], [6.806, 7.455, 6.584], [1.114, 6.364, 7.478], [6.284, 1.548, 8.964], [2.072, 2.208, 9.067], [2.573, 7.153, 5.449], [4.028, 4.717, 9.07], [5.128, 5.672, 8.418], [-0.003, 1.728, 13.415], [10.435, 8.674, 9.628], [6.64, 1.864, 7.398], [7.368, 5.939, 6.329], [4.936, 2.312, 16.43], [9.698, 1.908, 12.018], [3.187, 9.931, 12.335], [7.156, 3.097, 12.781], [9.496, 8.738, 6.656], [3.752, 9.564, 6.001], [1.523, 3.654, 6.957], [7.192, 0.373, 11.651], [0.714, 1.355, 9.503], [4.582, 4.244, 10.526], [0.493, 5.216, 5.261], [8.716, 3.168, 12.297], [6.892, 3.44, 7.121], [1.478, 3.798, 13.641], [9.544, 8.254, 8.217], [1.056, 6.641, 5.886], [9.725, 8.248, 11.034], [0.532, 10.235, 9.597], [0.434, 2.051, 10.953], [3.296, 7.754, 7.865], [2.926, 1.389, 6.74], [8.011, 1.134, 7.001], [8.778, 0.719, 11.379], [5.433, 2.202, 14.881], [10.473, 7.84, 5.704], [5.292, 7.533, 5.968], [9.605, 1.288, 6.973], [10.063, 10.273, 6.591], [5.164, 0.616, 9.663], [0.107, 3.94, 6.253], [7.954, 8.522, 6.114], [10.096, 2.412, 5.864], [5.337, 5.257, 11.566], [2.854, 0.527, 17.36], [0.045, 9.245, 20.436], [1.624, 3.945, 22.389], [8.344, 0.444, 23.771], [4.699, 0.06, 16.641], [4.343, 7.45, 22.195], [3.097, 0.446, 23.78], [5.758, 2.196, 22.67], [9.636, 3.626, 15.225], [1.126, 0.138, 16.317], [6.813, 2.035, 18.964], [9.595, 3.948, 22.184], [5.51, 2.258, 20.577], [9.594, 0.447, 22.188], [4.393, 2.2, 24.147], [5.378, 9.066, 20.536], [4.343, 0.45, 22.192], [0.511, 5.696, 22.67], [3.419, 5.628, 19.242], [0.512, 2.14, 20.589], [5.395, 0.466, 18.509], [9.592, 7.447, 22.185], [1.624, 7.448, 22.39], [7.866, 0.158, 19.435], [9.642, 2.199, 24.145], [7.202, 9.197, 24.194], [7.201, 5.692, 24.199], [5.495, 7.261, 16.314], [5.758, 9.196, 22.672], [4.023, 8.696, 16.541], [6.051, 4.01, 18.742], [1.951, 2.196, 24.206], [6.939, 5.884, 18.921], [9.746, 0.605, 20.0], [8.585, 2.501, 19.799], [1.952, 9.197, 24.205], [0.807, 8.746, 16.221], [3.096, 7.446, 23.782], [6.873, 0.446, 22.379], [4.343, 3.954, 22.195], [1.623, 0.446, 22.392], [2.819, 8.514, 19.302], [0.51, 2.196, 22.674], [6.525, 9.272, 16.917], [9.564, 2.309, 16.951], [1.443, 5.706, 15.898], [9.642, 9.192, 24.145], [8.347, 7.443, 23.771], [10.062, 3.95, 19.975], [7.2, 2.194, 24.194], [6.606, 9.203, 18.956], [4.135, 7.342, 20.086], [0.51, 9.196, 22.673], [9.866, 7.283, 19.91], [6.874, 3.946, 22.38], [3.19, 2.878, 19.192], [7.667, 2.111, 17.187], [7.962, 7.791, 19.38], [6.87, 7.444, 22.387], [3.096, 3.946, 23.781], [9.642, 5.694, 24.142], [8.346, 3.944, 23.77], [0.494, 5.682, 20.599], [4.06, 5.935, 16.158], [4.393, 5.697, 24.156], [0.065, 0.862, 18.17], [1.95, 5.697, 24.201], [4.482, 4.034, 20.088], [6.196, 7.802, 14.578], [-0.085, 3.831, 18.02], [4.395, 9.199, 24.151], [5.756, 5.694, 22.678], [1.18, 2.322, 15.816], [2.22, 0.134, 14.582], [5.473, 7.384, 18.517], [6.896, 2.808, 14.361], [9.713, 0.664, 15.762], [4.314, 5.993, 12.526], [2.427, 5.879, 13.856], [9.649, 6.104, 16.004], [5.52, 0.54, 14.802], [3.198, 0.518, 19.884], [2.938, 8.035, 14.02], [0.072, 7.026, 18.141], [7.238, 6.211, 16.96], [2.942, 3.783, 16.95], [2.236, 7.425, 17.258], [5.107, 8.415, 12.588], [0.693, 9.216, 12.96], [2.875, 1.864, 12.429], [5.646, 5.785, 20.604], [8.059, 9.6, 14.993]]}, "run_times": ["melt and quench of 2 cells with the learned potential PET-MAD, 64 runs (164 atoms): 2,941 to 5,178 s each on 4 vCPUs (AMD EPYC, Intel Xeon).", "r²SCAN relaxation in VASP, 128 runs (164 atoms): 1,108 to 4,688 s each on 16 vCPUs (AMD EPYC, Intel Xeon).", "HSE06 single point in VASP, 4 runs (164 atoms): 1,620 to 2,258 s each on 16 vCPUs (AMD EPYC, Intel Xeon)."]}